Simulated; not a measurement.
{"what": "Modifying a surface, as before an etch: added Br, on bare 4H-SiC(11-20)", "coverage": "12 Br atoms in the cell, which is 11.2 per nm², or 6 for each (1×1) cell of the unreconstructed face", "series": "The coverage changes, through 2, 4, 8, 12, 16 and 20 in the cell.", "method": "Plane-wave PAW DFT in our DFT code, with a smooth cutoff centred on 570 eV, a Γ-centred 3×3 mesh, a dipole correction, and Gaussian smearing of 0.02 eV, extrapolated to zero. Slabs and gases were relaxed in r²SCAN+rVV10. RPBE, rev-vdW-DF2 and HSE06 are single points on the r²SCAN+rVV10 structures and lattice, and of those only rev-vdW-DF2 has dispersion. The cell keeps the untreated lattice, so a modified layer can be strained. Energies have no zero-point, thermal or spin–orbit terms, and none is a barrier. Each slab's energy had a search for lower electronic states, spin-polarised ones included (a lighter one in HSE06). Each gas is the lowest of a few shapes, in each functional's own lowest spin, which needn't be the measured ground state.", "starting_surface": "C₅₆Si₅₆, over 107.2 Å². The slab was cut from the bulk crystal, with 7 atomic layers and a bare, relaxed back. The lowest 3 are held. The best arrangements from annealing with the learned potential PET-MAD-S were at most 0.01 eV lower in DFT.", "search": "Basin hopping with short anneals, on the learned potentials PET-MAD-XS and PET-MAD-S (1.6), which have no spin, tried 11,992 structures, with the added atoms on the surface, in its bonds and beneath it. From the lowest, 200 more were tried on another learned potential. The lowest structures at a neighbouring coverage (after a further search) and with other added elements were also tried here, first on a learned potential. The structure shown was missed by this coverage's own search, and found by a further search from a neighbouring coverage's lowest. The surface's own atoms could move, but none was added or lost. A structure didn't count if a molecule had come off, if two like added atoms had bonded, if one lay among the held atoms, or if it stood over 6 Å above the starting top. DFT calculated 24 of them and relaxed 9, with PET-MAD-S choosing the optimiser's steps. DFT ranked them without spin, apart from the few that had a search for lower states, and then tried 7 of the others again with spin. The lowest in this cell needn't be the real surface's form, nor one that it can reach.", "known_errors": "This kind's check against measurements passed for structures, and missed for energies and levels. In r²SCAN+rVV10, 25 bond lengths of adatoms on metals, Si and Ge were off by a mean 1.3% (0.03 Å), and the commonest site was right in all 30 layers, though for I on Ni(100) the lowest structure was a rebuilt one, and not the measured overlayer. It overbound H, O, Cl and I on metals by a mean 12% of the bond to the free atom (0.41 eV in 14 cases, against a mark of 8%), and by 28% in the four with a halogen. On those 14, rev-vdW-DF2 erred by 12% and RPBE by 5%. They take the lowest calculated coverage, which can be below the measured one. In r²SCAN+rVV10, eight changes of a work function, ionisation energy or electron affinity were off by a mean 38% (0.51 eV, against a mark of 25%), and 11 of 12 measured signs were right. The largest error was 87% (2.6 eV), for O on diamond, where the search found a rebuilt layer that the real surface needn't have. No binding energy was checked on a semiconductor. Against nine measured enthalpies of reactions among main-group gases, the bare electronic energies were off by a mean 2% (0.16 eV) in r²SCAN+rVV10, 8% in RPBE, 5% in rev-vdW-DF2 and 2% in HSE06. Against four of tungsten's fluorides, which also lack spin–orbit coupling, r²SCAN+rVV10 overbound by a mean 7% (0.9 eV). Removal energies haven't been checked against measurements, and aren't etch rates. They can jump by several eV between coverages, with how well the hole heals. Of about 1,600 whose remaining atoms another calculation also reached, a fifth were over 10% lower with the rest in its lowest known form. RPBE's removal energies can be far below the others'. In one test each on Si, TiN and HfO₂, relaxing the slabs in RPBE at its own volume raised them by 1, 5 and 19% (up to 0.65 eV), which closed under a fifth of that difference. A second search, twice as hard and from another seed, ended over 0.05 eV a cell above or below the first in 3 of 78 plain overlayers, and in 33 of 76 rebuilt layers. Those 33 differed by a median 3% of the mean reaction energy (0.04 eV), and four by over 10%. On the same structures and one k-point, VASP differed from our DFT code by a mean 0.7% in both 173 reaction energies (0.01 eV) and 100 removal energies (0.03 eV). Lower structures can still have been missed. A rebuilt layer's shift of levels depends on the structure that its search ended in, which all the methods share. In 76 such layers a second search moved it by a mean 22% (0.24 eV) in r²SCAN+rVV10, and by up to 2 eV, with a change of sign. It moved 78 plain overlayers' shifts by a mean 4%, and seven of those by 0.05 to 0.5 eV.", "lowest_structure_in_r²SCAN+rVV10": "Back bonds broken in the cell: 14. Added atoms that lie beneath a neighbour: 0. Atoms other than H, N, O, S and halogens that lie over 1.2 Å from the starting places that they best match: 4 C (up to 4.1 Å; 1 lifted by over 1.5 Å, and at most 1.5) and 3 Si (up to 5.7 Å; 2 lifted by over 1.5 Å, and at most 3.5). New bonds among the surface's own atoms: 4 C–Si and 4 C–C.", "reaction_energies_eV (negative is downhill)": [{"reaction": "1/2 Br₂(g) → Br(surface)", "mean_from_the_starting_surface": {"r²SCAN+rVV10": -1.49, "RPBE": -1.0, "rev-vdW-DF2": -1.37, "HSE06": -1.22}, "methods_on_its_sign": "they agree", "mean_from_8_to_12_in_the_cell": {"r²SCAN+rVV10": -0.66, "RPBE": -0.75, "rev-vdW-DF2": -0.94, "HSE06": -0.63}}, {"reaction": "Br(g) → Br(surface)", "mean_from_the_starting_surface": {"r²SCAN+rVV10": -2.66, "RPBE": -2.12, "rev-vdW-DF2": -2.61, "HSE06": -2.36}, "methods_on_its_sign": "they agree"}, {"reaction": "HBr(g) → Br(surface) + 1/2 H₂(g)", "mean_from_the_starting_surface": {"r²SCAN+rVV10": -0.97, "RPBE": -0.52, "rev-vdW-DF2": -0.93, "HSE06": -0.68}, "methods_on_its_sign": "they agree"}], "taking_off_an_atom": {"about": "The energy to take one atom of the surface into the gas, alone or with ligands from within 5 Å. PET-MAD-S ranked up to 12 unlike atoms that have enough within that reach, mostly with only their own and the nearest others, and DFT relaxed what the easiest of those left behind. That had no further search, so each value is an upper bound on its reaction's energy in this cell. A lone atom was taken from a modified site. Bonds and moves are net changes, since a like atom can drop into the hole. Only these products were tried.", "from_this_surface": [{"leaves_as": "SiBr₃(g)", "its_unpaired_electrons_in_r²SCAN+rVV10": 1, "energy_eV": {"r²SCAN+rVV10": 3.01, "RPBE": 1.59, "rev-vdW-DF2": 2.96, "HSE06": 2.26}, "methods_on_the_sign": "they agree", "bonds_cut": {"C–Si": 1}, "its_ligands": "It had 3 of its 3 ligands already.", "atoms_tried": 6, "largest_move_of_the_rest_Å": 0.27}, {"leaves_as": "SiBr₄(g)", "its_unpaired_electrons_in_r²SCAN+rVV10": 0, "energy_eV": {"r²SCAN+rVV10": 1.75, "RPBE": -0.4, "rev-vdW-DF2": 1.61, "HSE06": 0.59}, "methods_on_the_sign": "they disagree, though the two with dispersion agree", "bonds_cut": {"C–Si": 1, "Si–Br": 1}, "net_bonds_gained_by_the_rest": {"C–Si": 1}, "its_ligands": "It had 3 of its 4 ligands, and took 1 from other atoms.", "atoms_tried": 6, "largest_move_of_the_rest_Å": 1.36}, {"leaves_as": "CBr₄(g)", "its_unpaired_electrons_in_r²SCAN+rVV10": 0, "energy_eV": {"r²SCAN+rVV10": 7.43, "RPBE": 4.91, "rev-vdW-DF2": 6.63, "HSE06": 6.31}, "methods_on_the_sign": "they agree", "bonds_cut": {"C–Si": 2, "C–C": 1, "Si–Br": 4}, "net_bonds_gained_by_the_rest": {"Si–Si": 2, "C–Si": 1}, "its_ligands": "It had none of its 4 ligands, and took 4 from other atoms.", "atoms_tried": 8, "largest_move_of_the_rest_Å": 2.05}], "from_the_starting_surface": [{"leaves_as": "Si(g)", "its_unpaired_electrons_in_r²SCAN+rVV10": 2, "energy_eV": {"r²SCAN+rVV10": 7.31, "RPBE": 6.17, "rev-vdW-DF2": 6.78, "HSE06": 7.17}, "methods_on_the_sign": "they agree", "bonds_cut": {"C–Si": 3}, "net_bonds_gained_by_the_rest": {"C–C": 2, "C–Si": -2}, "atoms_tried": 3, "largest_move_of_the_rest_Å": 2.42, "with_the_rest_in_its_lowest_known_form": {"about": "Another calculation reached a lower structure of the remaining atoms, by taking SiS off the surface with added S (1 in the cell). Getting there from this one may take several hops, which weren't calculated.", "energy_eV": {"r²SCAN+rVV10": 7.08, "RPBE": 5.91, "rev-vdW-DF2": 6.54, "HSE06": 6.98}}}]}, "the_modified_layer": {"about": "All in r²SCAN+rVV10, as means over each group. For the surface's own atoms, two numbers are the values before and after the modification. Bonds are judged by distance. A back bond joins two of the starting surface's atoms, other than H and terminal groups, and counts as broken once it's 25% longer or another atom has gone into it. ICOHP (more negative for a stronger covalent bond, and not a bond energy) and the bond order ICOBI come from our DFT code's own, still provisional projection, and compare only between bonds of the same elements. Bader's charges are left out where their basins are in doubt. Löwdin's depend on the projection, and show only trends.", "added_atoms": [{"atoms": "10 Br, bonded to 1 Si", "height_over_those_Å": 1.22, "Bader_charge_e": -0.69, "Löwdin_charge_e": -0.15, "Br–Si": {"length_Å": 2.216, "range_Å": [2.19, 2.28], "ICOHP_eV": -6.66, "ICOBI": 0.91}}, {"atoms": "2 Br, bonded to 2 Si", "height_over_those_Å": 1.24, "Bader_charge_e": -0.7, "Löwdin_charge_e": 0.06, "Br–Si": {"length_Å": 2.368, "range_Å": [2.31, 2.45], "ICOHP_eV": -4.5, "ICOBI": 0.59}}], "lowest_and_highest_added_atom_over_the_starting_top_Å": [0.3, 4.4], "mean_distance_to_the_nearest_like_added_atom_Å": {"Br": 3.47}, "the_surface's_atoms": [{"atoms": "6 Si, bonded to 1 Br of the added atoms", "rise_Å": 0.05, "Bader_charge_e": [2.81, 2.7], "change_of_Löwdin_charge_e": -0.13, "back_bonds_an_atom": {"before": 3.3, "kept": 2.8, "broken": 0.5, "new": {"Si": 0.2}}, "kept_back_bonds": {"to": "C", "length_Å": [1.826, 1.847], "ICOHP_eV": [-8.0, -7.38], "ICOBI": [0.951, 0.847]}}, {"atoms": "1 Si, bonded to 2 Br of the added atoms", "rise_Å": 0.34, "Bader_charge_e": [2.74, 2.77], "change_of_Löwdin_charge_e": -0.13, "back_bonds_an_atom": {"before": 3.0, "kept": 2.0, "broken": 1.0}, "kept_back_bonds": {"to": "C", "length_Å": [1.809, 1.813], "ICOHP_eV": [-8.18, -7.83], "ICOBI": [0.966, 0.944]}}, {"atoms": "2 lifted Si, bonded to 3 Br of the added atoms", "rise_Å": 3.35, "Bader_charge_e": [2.75, 2.79], "change_of_Löwdin_charge_e": -0.2, "back_bonds_an_atom": {"before": 3.0, "kept": 0.0, "broken": 3.0, "new": {"C": 1.0}}}], "broken_back_bonds_in_the_cell": 14}, "levels_eV": {"about": "The edges are the highest filled and lowest empty levels on the mesh, from the vacuum over the top face. The whole slab's are often states of its untreated back, so the upper half's take only levels with a third or more of their weight above about the starting slab's middle, and can jump by 1 eV or more as a level crosses that share. They are a thin slab's, which may be surface states, and aren't the bulk's ionisation energy or electron affinity.", "edges": {"r²SCAN+rVV10": {"before": {"whole_slab": [-5.64, -4.63], "upper_half": [-5.64, -4.63]}, "after": {"whole_slab": [-5.6, -4.72], "upper_half": [-5.6, -4.56]}}, "HSE06": {"before": {"whole_slab": [-5.95, -4.39], "upper_half": [-5.95, -4.39]}, "after": {"whole_slab": [-5.97, -4.53], "upper_half": [-5.97, -4.33]}}}, "rise_of_the_vacuum_level_over_the_held_atoms'_potential": {"r²SCAN+rVV10": 0.25, "RPBE": 0.25, "rev-vdW-DF2": 0.17, "HSE06": 0.3}}, "other_structures": {"others_that_r²SCAN+rVV10_relaxed_to_within_0.01_to_0.2_eV_a_cell": 1, "some_with_other_sites_or_bonds (which needn't be the next lowest)": [{"r²SCAN+rVV10_energy_above_this_one_eV_a_cell": 0.83, "added_atoms": "10 Br bonded to 1 Si; 2 Br bonded to 2 Si. Broken bonds of the surface's own: 10. New ones: 4."}, {"r²SCAN+rVV10_energy_above_this_one_eV_a_cell": 5.19, "added_atoms": "6 Br bonded to 1 Si; 4 Br bonded to 1 C; 2 Br bonded to 1 C and 1 Si. Broken bonds of the surface's own: 0."}]}, "structure": {"about": "Relaxed in r²SCAN+rVV10, in Cartesian Å, and without its 64 deepest atoms.", "cell": [[10.652, 0.0, 0.0], [0.0, 10.068, 0.0], [0.0, 0.0, 29.0]], "added": ["Br 8.74 0.08 15.69", "Br 3.48 1.42 15.45", "Br 6.01 7.91 15.12", "Br 1.83 4.49 14.94", "Br 9.39 6.72 14.84", "Br 5.38 4.39 14.77", "Br 2.76 8.02 13.29", "Br 0.79 0.78 13.14", "Br 9.17 3.40 13.09", "Br 6.17 1.20 13.03", "Br 7.17 5.62 11.78", "Br 1.60 5.37 11.59"], "others": ["Si 8.05 8.43 14.52", "Si 3.55 3.27 14.25", "C 8.06 8.80 12.71", "C 3.58 2.94 12.45", "C 8.45 9.88 12.14", "C 3.44 1.74 11.93", "Si 1.72 7.71 11.36", "Si 7.10 7.88 11.31", "C 5.40 8.28 11.28", "Si 5.33 10.07 11.28", "C 0.05 8.18 11.23", "C 8.98 0.64 11.21", "Si 0.09 9.95 11.21", "C 3.60 0.68 11.20", "Si 9.31 2.55 11.05", "Si 4.28 3.65 10.80", "Si 4.50 7.48 9.90", "C 2.72 8.13 9.82", "C 4.37 5.50 9.81", "C 8.02 3.15 9.78", "Si 9.83 7.51 9.77", "Si 0.85 2.50 9.75", "C 6.23 0.67 9.75", "C 8.04 8.20 9.74", "Si 6.18 2.55 9.74", "Si 2.67 10.04 9.74", "C 0.93 0.62 9.71", "C 2.69 3.22 9.67", "Si 7.97 10.07 9.65", "C 9.75 5.70 9.62", "Si 8.16 5.00 9.62", "Si 2.63 5.03 9.50", "C 5.32 8.12 8.24", "C 7.07 5.64 8.24", "Si 7.11 7.53 8.22", "Si 5.33 10.03 8.21", "Si 5.31 5.01 8.21", "Si 1.78 7.58 8.21", "C 3.56 0.60 8.20", "Si 10.61 5.05 8.19", "C 8.90 0.63 8.18", "C 0.01 8.19 8.18", "Si 0.02 10.05 8.17", "C 0.02 3.15 8.17", "Si 8.89 2.52 8.17", "Si 3.55 2.50 8.16", "C 5.34 3.13 8.14", "C 1.72 5.71 8.11"]}, "run_times": ["r²SCAN+rVV10 relaxation of the starting surface in our DFT code, with other functionals' single points (112 atoms): 855 s on 16 vCPUs (Intel Xeon).", "r²SCAN+rVV10 relaxations of a gas in our DFT code, with other functionals' single points, 8 runs (1 to 5 atoms): 29 to 625 s each on 8 vCPUs (AMD EPYC, Intel Xeon).", "relaxations with the treatment undone, on the learned potential PET-MAD-S (1.6): 41 s on 16 vCPUs (AMD EPYC 9755).", "r²SCAN+rVV10 relaxations of the surfaces that products leave behind, in our DFT code, with other functionals' single points, 2 runs (111 to 119 atoms): 4,092 to 6,060 s each on 16 vCPUs (Intel Xeon, Intel Xeon 6975P-C).", "HSE06 single points in our DFT code, from r²SCAN+rVV10's states, 2 runs (112 to 124 atoms): 55 to 135 s each on one H100.", "basin hopping on the learned potentials PET-MAD-XS and PET-MAD-S (1.6), 4 runs (124 atoms): 2,220 to 2,898 s each on 16 vCPUs (AMD EPYC, Intel Xeon).", "random changes to structures, with no calculation: 9 s on 4 vCPUs (AMD EPYC).", "relaxations with a learned potential, and not DFT, 5 runs (124 atoms): 1 to 16 s each on one shared H100.", "r²SCAN+rVV10 relaxations of a coverage's candidates in our DFT code, with other functionals' single points, 3 runs (124 atoms): 1,785 to 4,198 s each on 16 vCPUs (AMD EPYC, AMD EPYC 9755).", "a look for atoms to remove, on the learned potential PET-MAD-S (1.6): 71 s on 16 vCPUs (AMD EPYC 9755)."]}